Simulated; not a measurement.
{"formula": "Zr5Zn2", "space_group": "C2/c", "property": "relaxed structure and formation energy", "method": {"name": "r²SCAN", "program": "dft", "known_error": "On alloys and other crystals with few anions or none in our tests, it missed measured formation enthalpies by 0.05 eV per atom and volumes by 1.5% on average. Its competing phases and elements may have used any of our builds. Put on one zero, their energies agreed within 0.13 meV per atom in nine of ten, but about one magnetic run in fifty ended in another state."}, "notes": ["A learned potential took the relaxation's first steps, and DFT finished it. No distortion of lower symmetry was looked for, except any that an order of spins or orbitals brings, so the crystal may be unstable against one.", "The hull is built from a list of measured and predicted phases of these elements, in the same method. Most of those were relaxed by a learned potential and then loosely by DFT, which in a few left the potential's cell as it was.", "In our tests the cohesive energies of 22 transition metals missed by 0.4 eV per atom on average, and a compound carries its elements' errors in proportion.", "The states at the Fermi level are averaged over about 0.1 eV.", "A label such as Zr1 counts that element's sites, in the structure's order.", "The formation energy is relative to ω-Zr (lower in r²SCAN than its usual form) and hcp Zn.", "Our list of phases has no other structure of this formula, so none was compared."], "structure": {"cell": {"a": 13.962, "b": 5.226, "c": 7.926, "beta": 96.66}, "sites": [["Zr", "4e", 0, 0.2248, 0.25], ["Zr", "8f", 0.1273, 0.2095, 0.9575], ["Zr", "8f", 0.2293, 0.3487, 0.315], ["Zn", "8f", 0.0766, 0.312, 0.5995]], "relaxed_in": "r²SCAN", "before_relaxation": {"source": "a calculated one from the Alexandria database", "space_group": "C2/c", "cell": {"a": 13.99, "b": 5.248, "c": 7.959, "beta": 96.25}, "sites": [["Zr", "4e", 0, 0.2188, 0.25], ["Zr", "8f", 0.1296, 0.2042, 0.9602], ["Zr", "8f", 0.2279, 0.3431, 0.3159], ["Zn", "8f", 0.075, 0.3133, 0.6015]]}}, "values": {"formation_energy_eV_per_atom": -0.129, "energy_above_hull_meV_per_atom": 55, "cohesive_energy_eV_per_atom": 4.61, "band_gap_eV": 0.0, "states_at_fermi_level_per_eV_per_atom": 0.66, "unenhanced_sommerfeld_coefficient_mJ_per_K2_per_mol_of_atoms": 1.55, "density_g_per_cm3": 6.79, "volume_Å3_per_atom": 20.51, "magnetic_order": "none", "dimensions_of_bonding": 3, "is_polar": false, "nearest_neighbours_Å": {"Zr–Zn": 2.84}, "neighbours": {"Zr1": "6 Zn (2 at 2.89, 2 at 2.95 and 2 at 3.28 Å) and 8 Zr (6 at 3.08 to 3.25 and 2 at 3.73 Å)", "Zr2": "4 Zn at 2.86 to 3.06 Å and 9 Zr at 3.00 to 3.73 Å", "Zr3": "3 Zn (1 at 2.84, 1 at 3.12 and 1 at 3.28 Å) and 9 Zr at 2.89 to 3.49 Å [anticuboctahedron]", "Zn": "10 Zr at 2.84 to 3.28 Å and 1 Zn at 3.19 Å"}, "lowest_mixture_of_other_formulas": [{"formula": "ZrZn", "space_group": "Pm-3m", "share_of_atoms": 0.571, "formation_energy_eV_per_atom": -0.322, "structure_is_from": "the Materials Project"}, {"formula": "Zr", "share_of_atoms": 0.429}], "energy_above_that_mixture_meV_per_atom": 55}, "notes_on_the_results": {"notes": ["No lower state came from starting with parallel or opposed spins."]}, "run_times": {"relaxation_and_ground_state": ["The learned potential PET-MAD, first guess at the structure, which DFT may not use (14 atoms): 15 s on 4 vCPUs (AMD EPYC).", "r²SCAN single point, 2 runs (14 atoms): 16 s (120 k-points, light settings) and 19 s (36 k-points, spin-polarised) on 4 vCPUs (AMD EPYC).", "r²SCAN single point, 11 runs: from 5 s (14 atoms, 144 k-points, light settings) to 41 s (14 atoms, 120 k-points, spin-polarised, light settings) on 16 vCPUs (AMD EPYC), summing to 3.3 min.", "r²SCAN relaxation (14 atoms, 162 k-points, 10 steps): 36 s on 16 vCPUs (AMD EPYC).", "r²SCAN single point with band energies (14 atoms, 160 k-points, bands at 236 k-points): 21 s on 16 vCPUs (AMD EPYC).", "Together these used 71 vCPU-minutes."]}}